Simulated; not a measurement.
{"material": "amorphous Hf₃₈Zr₂₉La₂₁Mg₁₂ oxynitride with 40% N", "nominal_atomic_percent": {"Hf": 15.33, "La": 8.47, "Mg": 4.84, "N": 23.87, "O": 35.8, "Zr": 11.7}, "how_its_cells_were_made": "The learned potential PET-MAD-S 1.6 cooled 6 melts of about 101 atoms (starting temperature 4400 to 4500 K) at 97 to 99 K/ps, with its pressure corrected to DFT's, to 45% of their starting temperature, and then to 300 K in a few ps. VASP, in r²SCAN+rVV10 without spin, then relaxed each glass's atoms and volume at 0 K. Springs kept the hot anions from pairing. So fast a quench leaves more disorder than a real glass has, and the composition may really crystallise or unmix.", "cell": "Number 3 of 6. One cell's values scatter about the glass's.", "atoms_in_the_cell": {"Hf": 16, "La": 9, "Mg": 5, "N": 25, "O": 37, "Zr": 12}, "structure": {"method": "A learned potential's quench, last relaxed in r²SCAN+rVV10 by our DFT code.", "cubic_cell_side_angstrom": 11.439, "positions_angstrom": {"Hf": [[1.89, 5.15, 5.44], [0.39, 1.8, 0.33], [0.14, 7.23, 6.9], [3.85, 3.66, 8.16], [2.82, 3.28, 3.01], [8.58, 9.21, 7.91], [6.38, 5.52, 10.47], [7.57, 3.3, 8.02], [8.03, 10.16, 4.1], [5.56, 6.85, 1.83], [9.53, 4.54, 11.03], [1.51, 1.89, 5.59], [10.0, 1.15, 8.87], [9.63, 1.16, 3.68], [0.14, 3.87, 8.67], [9.51, 10.97, 0.94]], "La": [[10.94, 8.32, 3.37], [4.64, 7.04, 8.0], [7.99, 6.97, 5.21], [2.11, 11.0, 3.09], [10.98, 4.17, 2.65], [3.05, 4.52, 11.31], [11.08, 7.83, 10.81], [5.36, 4.89, 5.09], [6.42, 3.09, 2.05]], "Mg": [[2.35, 9.84, 6.29], [2.19, 9.02, 9.15], [4.5, 1.53, 5.41], [4.6, 10.35, 8.29], [6.65, 0.27, 10.1]], "N": [[1.0, 3.59, 4.44], [8.18, 4.91, 6.7], [5.22, 11.25, 6.33], [3.69, 2.57, 9.9], [6.83, 5.73, 3.12], [1.4, 3.31, 1.4], [9.61, 2.88, 7.7], [10.15, 10.44, 4.23], [1.28, 7.0, 4.94], [7.85, 4.35, 9.74], [10.85, 1.08, 2.01], [3.27, 5.22, 3.81], [6.05, 1.17, 0.61], [6.86, 6.97, 9.06], [7.47, 9.45, 6.02], [7.71, 10.37, 0.01], [2.98, 2.2, 7.01], [7.31, 6.89, 0.45], [0.47, 1.7, 8.35], [2.85, 1.54, 4.07], [9.54, 7.54, 7.05], [10.75, 3.1, 10.54], [0.06, 4.99, 6.81], [9.62, 10.9, 7.73], [8.16, 0.14, 2.48]], "O": [[2.47, 10.65, 8.18], [4.65, 5.2, 9.51], [3.49, 5.24, 6.76], [8.41, 8.33, 3.23], [10.42, 6.01, 0.83], [10.82, 1.52, 5.47], [5.76, 7.23, 5.94], [9.03, 8.37, 9.74], [0.45, 9.15, 6.34], [5.32, 2.87, 4.09], [1.62, 9.02, 10.99], [1.92, 0.79, 10.99], [9.3, 3.14, 4.02], [5.58, 8.8, 0.81], [10.39, 9.23, 1.18], [1.95, 4.44, 9.12], [10.31, 0.42, 10.75], [6.03, 10.2, 3.58], [4.88, 7.73, 3.54], [6.8, 9.99, 8.74], [1.67, 8.67, 2.39], [4.06, 8.6, 9.87], [1.0, 7.6, 8.61], [8.58, 4.21, 1.36], [3.5, 7.08, 1.3], [1.39, 11.31, 5.45], [3.18, 9.38, 4.5], [10.35, 5.64, 9.47], [5.32, 5.08, 0.75], [5.69, 3.39, 7.24], [8.06, 0.65, 5.19], [7.57, 1.3, 8.62], [4.65, 0.04, 9.86], [4.04, 2.85, 1.41], [9.86, 6.13, 3.7], [3.8, 10.79, 1.3], [3.97, 8.93, 6.98]], "Zr": [[7.06, 8.61, 10.64], [3.42, 8.94, 0.39], [2.86, 7.46, 3.51], [5.19, 9.19, 5.27], [2.35, 1.09, 8.86], [7.11, 0.03, 6.83], [9.96, 3.79, 5.95], [8.68, 6.15, 8.37], [4.07, 1.21, 0.02], [10.89, 10.89, 6.03], [6.32, 10.83, 1.55], [8.49, 6.24, 2.08]]}}, "density": {"method": "The volume that VASP's r²SCAN+rVV10 gave after the learned potential's quench.", "known_error": "It was 4% from the measured density (root mean square) in 45 oxide glasses and dense films.", "g_per_cm3": 6.95}, "thermal_conductivity": {"method": "Calculated by the harmonic theory of Allen and Feldman, in r²SCAN+rVV10 without spin, by our plane-wave PAW DFT code. That relaxed the cell's atoms again at its volume, to 0.003 eV/Å, and found its force constants by perturbation theory, at 500 eV and Γ. They were interpolated to 4×4×4 wavevectors, with the long-ranged forces of the Born charges. A mode's diffusivity sums its couplings to the others by the heat flux, and we gave that sum's delta function a Gaussian's standard deviation of 1 meV, which is four spacings of the lower half of the modes. The modes have Bose–Einstein statistics, and the structure is frozen at every temperature. Anharmonicity, the long free paths of sound waves, any electrons' heat and a film's interfaces are left out.", "known_error": "It usually reads low, and it failed its check on films. For about 55 bulk oxide glasses at room temperature, it gave a median 0.8 of the measured value, and 0.65 to 1.1 for eight in ten. About a quarter of those were measured as diffusivities, which we multiplied by our own heat capacities. For 19 oxide and nitride films the median was 0.8 too, but that range was 0.5 to 1.6, and it predicted the changes between one laboratory's films no better than assuming none. In–Zn and In–Ga–Zn oxides read 0.45 to 0.75, and no oxide of Hf or Zr could be checked. Other temperatures are nearly unchecked, and the cold values can be much lower still, as Si₃N₄'s was at 100 K.", "at_300_k_w_per_m_k": 0.737, "along_x_y_and_z_at_300_k_w_per_m_k": [0.719, 0.719, 0.772], "by_temperature_w_per_m_k": {"100 K": 0.383, "150 K": 0.519, "200 K": 0.617, "250 K": 0.687, "300 K": 0.737, "400 K": 0.797, "500 K": 0.83, "600 K": 0.85}}, "dielectric_response": {"method": "Perturbation theory in r²SCAN+rVV10 by our DFT code, on a shifted 2×2×2 mesh, with the ions' part from the harmonic modes at Γ. One soft mode can dominate that part in a cell.", "known_error": "These weren't themselves checked against measurements. In 356 oxide cells both constants were a median 2% above those of a method in VASP, whose static constant erred by about 25% against measured oxides. That one was 1.6 to 1.8 times too high for five of nine films with much La or Zr, and only 0.4 to 0.6 of the four highest measured constants, those of Nb₂O₅, SrTa₂O₆, LaLuO₃ and a bismuth borate.", "electronic_dielectric_constant": 5.28, "static_dielectric_constant": 23.6, "mean_born_charges_e": {"Hf": 4.46, "La": 4.24, "Mg": 2.2, "N": -3.19, "O": -2.64, "Zr": 4.74}}, "run_times": ["r²SCAN+rVV10 relaxation, perturbation theory with a field and Allen–Feldman sums in our DFT code (104 atoms): 865 s on 16 vCPUs (AMD EPYC)."]}